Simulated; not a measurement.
{"fragment": "cyclo[C(CH2CH3)(SiCl)CHCHCHCH]", "formula": "SiC7H9Cl", "face": "CoSi₂(111)", "about": "Part of a network of reactions for the thermal atomic layer deposition of CoSi2 on itself. The slab was cut from the crystal at rev-vdW-DF2's lattice (a = 5.349 Å), and is 10.7 Å thick, with its lowest 50% of atoms held and Si outermost. In rev-vdW-DF2 it had the lowest surface energy of 18 endings of 9 low-index faces that aren't polar, each in its smallest cell, at chemical potentials midway between those of the film's equilibria with its two neighbouring solids. In rev-vdW-DF2's tests of this slab with Cl, CO and an adatom, a finer k-mesh than the energies' moved an energy of adsorption by up to 0.02 eV (1.6%), a wider cell (where the site was the same) by 0.01 eV (1.2%), and more held layers by 0.09 eV (7.5%), where the percentages are of those energies' mean size.", "method": "Plane-wave PAW DFT. rev-vdW-DF2 made the structures and vibrations, from starts that learned potentials proposed, and r²SCAN+rVV10, optB88-vdW and RPBE are single points on those structures. optB88-vdW is close kin to rev-vdW-DF2, so their agreement shows little, and RPBE has no dispersion, so it binds large fragments too weakly. A star marks what is adsorbed. Each fragment is alone in its cell on a clean face, where a film that grows is crowded and rough. Energies are electronic, with no zero-point energy unless they say so. The slab is Co36Si72, with its lowest 54 atoms held, in a cell of 1.12 nm² by 30 Å, with a dipole correction. Its k-mesh is 2×2 shifted for structures and 3×3 shifted for energies, which are extrapolated from a Gaussian smearing of 0.2 eV. Each energy had a search for lower electronic states. rev-vdW-DF2's also tested for a magnet, and the other methods have spin only where it found one. Free molecules and solids were relaxed in rev-vdW-DF2 too, in cells and meshes of their own, and each method has one cutoff for them and the slab. Atoms count as bonded within 1.22 times the sum of their covalent radii plus 0.1 Å, and hollows of different stacking aren't told apart. Wavenumbers are with the slab held still, so by the reduced mass the stretch of a bond to one of its atoms is too low, by up to about half where that atom is much the lighter.", "search": "The learned potential PET-MAD relaxed 112 starts, which were made by docking it at random sites. It then tried 96 changes to the lowest. Another learned potential relaxed 144 more starts. DFT relaxed 5 of the proposed structures.", "known_errors": ["Against 9 binding energies of H, O and small molecules on Ru, Rh and Ir, derived from measurements, the mean absolute error was 0.33 eV (29% of the mean size) in rev-vdW-DF2, 0.49 (43%) in r²SCAN+rVV10, 0.33 (29%) in optB88-vdW and 0.29 (25%) in RPBE. In rev-vdW-DF2, all of them were too strong. RPBE's error is mostly that of NH₃ and two alkanes, which it binds too weakly or not at all. In rev-vdW-DF2, 7 differences between them of over 0.2 eV (0.61 on average) were 25% off, and 100% had the right sign. So rev-vdW-DF2 missed our pass mark (0.2 eV and 25%, with differences under 50% off and 85% right in sign). Trends between faces are barely tested. No measured case had a halogen, a precursor or a large ligand, or was on Mo or a compound.", "A random 75 early fragments were searched again, about three times as hard and from another seed. In rev-vdW-DF2 that found a state over 0.1 eV lower (3% of a mean formation energy) in 6 of them, by at most 0.8 eV. The larger ones among them had had about 50 to 65 starts on PET-MAD, where later ones have 112."], "first_starts_that_became_something_else_on_PET-MAD": {"[CH3][CH2][C]12[CH][CH][CH][CH]1[Si]2[Cl]*": 18, "cyclo[C(CH2CH3)(Si)CHCHCHCH]* + Cl*": 9, "cyclo[C(CH2CH3)CH(SiCl)CHCHCH]*": 5, "[CH3][CH2][C]1[CH][CH][CH]2[CH]1[Si]2[Cl]*": 2, "others": 3}, "formation_energy_eV": {"reaction": "7 CH4(g) + SiH4(g) + HCl(g) → cyclo[C(CH2CH3)(SiCl)CHCHCHCH]* + 12 H2(g)", "rev-vdW-DF2": 5.05, "r²SCAN+rVV10": 5.67, "optB88-vdW": 5.05, "RPBE": 7.77, "range": "2.72 eV, 46% of their mean size (0.62 eV without RPBE)", "signs": "agree"}, "in_rev-vdW-DF2": {"bonded": "Si to 1 Co and 1 Si; C to 1 Si (×2)", "bonds_to_the_slab_Å": {"Si9–Co(s)": [2.23], "Si9–Si(s)": [2.38], "C15–Si(s)": [2.01], "C17–Si(s)": [1.99]}, "own_bonds_Å": {"C1–C5": 1.53, "C5–C8": 1.54, "C8–Si9": 1.93, "Si9–Cl10": 2.1, "C8–C11": 1.5, "C11–C13": 1.34, "C13–C15": 1.49, "C8–C17": 1.57, "C15–C17": 1.59}, "bader_charge_e": -0.93, "bader_charges_e": {"C1": 0.01, "C5": 0.05, "C8": -0.59, "Si9": 1.43, "Cl10": -0.75, "C11": -0.06, "C13": -0.04, "C15": -0.53, "C17": -0.57}, "work_function_eV": {"clean": 5.15, "with_it": 4.61}, "d_band_centre_of_the_bonded_atoms_when_clean_eV": -1.26, "largest_move_of_a_slab_atom_Å": 0.15, "poses_and_their_eV_above_it_on_the_structures_mesh": [["Si to 1 Co and 1 Si; C to 1 Si (×2)", 0.0], ["Si to 1 Co and 2 Si; C to 1 Co and 1 Si (×2)", 0.1], ["Si to 1 Co and 2 Si; C to 1 Si (×2); C to 1 Co (×2)", 0.11], ["Si to 1 Co and 2 Si; C to 1 Co; C to 1 Si", 0.21]], "structure_Å": "C1 0.00 0.00 3.25; H2 -0.54 0.77 2.67; H3 0.50 0.52 4.08; H4 0.78 -0.42 2.60; C5 -0.94 -1.08 3.78; H6 -0.36 -1.82 4.37; H7 -1.67 -0.63 4.47; C8 -1.71 -1.87 2.70; Si9 -2.79 -0.70 1.61; Cl10 -3.76 0.63 2.93; C11 -2.63 -2.90 3.30; H12 -3.33 -2.64 4.10; C13 -2.47 -4.12 2.77; H14 -3.05 -5.01 3.05; C15 -1.44 -4.16 1.69; H16 -0.69 -4.94 1.88; C17 -0.79 -2.71 1.75; H18 0.20 -2.82 2.23; Co(s) -2.31 -0.43 -0.55; Si(s) -4.36 -1.65 0.09; Si(s) -2.36 -4.82 0.03; Si(s) -0.46 -1.66 0.09"}, "run_times": ["a search for a fragment's poses with the learned potential PET-MAD (126 atoms): 2,169 s on 16 vCPUs (Intel Xeon).", "relaxations with a learned potential, and not DFT (126 atoms): 33 s on one shared H100.", "rev-vdW-DF2 relaxation of a slab, 6 runs (108 to 126 atoms): 32 to 547 s each on 16 vCPUs (AMD EPYC, Intel Xeon).", "rev-vdW-DF2 single point on a slab, with a search for lower electronic states, 3 runs (108 to 126 atoms): 27 to 922 s each on 16 vCPUs (AMD EPYC, Intel Xeon).", "r²SCAN+rVV10 single point on a slab, with a search for lower electronic states, 2 runs (108 to 126 atoms): 159 to 190 s each on 16 vCPUs (AMD EPYC).", "optB88-vdW single point on a slab, with a search for lower electronic states, 2 runs (108 to 126 atoms): 43 to 65 s each on 16 vCPUs (AMD EPYC).", "RPBE single point on a slab, with a search for lower electronic states, 2 runs (108 to 126 atoms): 38 to 184 s each on 16 vCPUs (AMD EPYC, Intel Xeon).", "rev-vdW-DF2 force constants of an adsorbate by finite differences in the DFT code, 3 runs (126 atoms): 599 to 1,701 s each on 16 vCPUs (AMD EPYC, Intel Xeon)."]}